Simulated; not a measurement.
{"formula": "InF3", "space_group": "Pm-3m", "property": "spin–orbit splittings at the band edges", "method": {"name": "r²SCAN with spin–orbit coupling", "program": "dft", "known_error": "In our tests on 11 semiconductors with no atom heavier than tellurium, r²SCAN's split-off energies were typically 5% under the measured ones (in Carrier and Wei, arXiv:cond-mat/0403409), while its gaps are usually too narrow, and its spin splittings have had only one test against measurement (Sakano et al., arXiv:1205.3005)."}, "notes": ["The bands, and so the gap, were made self-consistent with spin–orbit coupling, with no atom moved.", "The crystal has an inversion, which with time reversal keeps every level twofold, so no band's spins are split.", "The remaining notes are on the crystal's structure and ground state.", "The gap of a halide in r²SCAN is typically 25 to 35% too narrow, by our tests."], "structure": {"cell": {"a": 4.136}, "sites": [["In", "1a", 0, 0, 0], ["F", "3d", 0.5, 0, 0]], "relaxed_in": "r²SCAN", "starting_structure": "a calculated one from the Open Quantum Materials Database"}, "values": {"r²SCAN_gap_without_the_coupling_eV": 4.92, "r²SCAN_gap_with_the_coupling_eV": 4.9, "valence_top_at": "R", "conduction_bottom_at": "Γ", "valence_spin_splitting_meV": 0, "valence_spin_splitting_coefficient_α_eV_Å": 0, "conduction_spin_splitting_meV": 0, "conduction_spin_splitting_coefficient_α_eV_Å": 0}, "measured": ["Measured on InF3 (R-3c): band gap 8.2 eV."], "ground_state": {"method": "r²SCAN", "program": "dft", "energy_above_hull_meV_per_atom": 18, "magnetic_order": "none"}, "notes_on_the_results": {"notes": ["Without the coupling, the valence edge at R is a threefold level. With it, the second pair of levels there lies under 1 meV lower than the first, and the third 31 meV lower. The closest fit to one threefold level has a split-off energy of 31 meV. That doesn't count as a value, since without the coupling another level lies only 5.4 meV beyond it, and may be among those pairs.", "Without the coupling, the conduction edge isn't a threefold level that lies clear of the other bands, so it gets no split-off energy.", "The remaining notes are on the crystal's structure and ground state.", "The crystal's relaxation began in space group R-3m with 4 atoms in the primitive cell, and ended within 0.03 Å of the higher symmetry of space group Pm-3m.", "The crystal lies 18 meV per atom above another structure of this formula, a measured one (COD 1535574) in space group R-3c."]}, "run_times": {"this_property": ["r²SCAN+SOC single point with band energies (4 atoms, 128 k-points, with a search for the band edges over many further k-points): 7 s on 4 vCPUs (AMD EPYC)."]}}